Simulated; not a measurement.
{"formula": "V2O5", "space_group": "Cc", "property": "Raman spectrum", "method": {"name": "harmonic modes at Γ, from force constants, Born charges and Raman tensors by perturbation theory in r²SCAN, with Placzek's formula for a powder's areas at 532 nm and 300 K, off resonance", "program": "The DFT code, with our own scripts for the modes, their symmetries and their areas", "known_error": "In our tests on 40 insulators, half of 110 measured Raman lines were met within 1.4%, and nine in ten within 7%; the line of largest area was the one that is measured strongest in 8 of 10 crystals (whose spectra we took from memory), and no efficiency was set against a measured one."}, "notes": ["Strongest means of largest area. Widths aren't calculated, and a narrow line may stand taller.", "Only a few kinds of bond are examined in naming a mode's motion, so it may also stretch others.", "Polar modes are given at their transverse frequencies, with only the Raman area that is scattered within about 15 cm⁻¹ of those. Their longitudinal and oblique waves scatter at other frequencies, and are left out of the lines, the total and the shares.", "Stability away from Γ wasn't calculated.", "The remaining notes are on the crystal's structure and ground state.", "The gap in r²SCAN is typically 20 to 30% too narrow, by our tests."], "caution": "Some of these results are doubtful; see the notes after them.", "values": {"lines_allowed_by_symmetry": 39, "strongest_line_cm-1": 416, "strongest_line_percent_of_area": 9, "strongest_line_efficiency_1e-9_per_cm_per_sr": 530, "total_efficiency_1e-9_per_cm_per_sr": 5600, "lines": [{"frequency_cm-1": 77, "symmetry": "A″", "area_percent_of_strongest": "<1", "kinetic_energy_and_motion": "O 79%, V 21%"}, {"frequency_cm-1": 98, "symmetry": "A″", "area_percent_of_strongest": 14, "kinetic_energy_and_motion": "O 72%, V 28%"}, {"frequency_cm-1": 116, "symmetry": "A′", "area_percent_of_strongest": 12, "kinetic_energy_and_motion": "O 53%, V 47%"}, {"frequency_cm-1": 117, "symmetry": "A″", "area_percent_of_strongest": 7, "kinetic_energy_and_motion": "O 62%, V 38%"}, {"frequency_cm-1": 138, "symmetry": "A″", "area_percent_of_strongest": 6, "kinetic_energy_and_motion": "O 78%, V 22%"}, {"frequency_cm-1": 144, "symmetry": "A′", "area_percent_of_strongest": 3, "kinetic_energy_and_motion": "O 94%"}, {"frequency_cm-1": 173, "symmetry": "A′", "area_percent_of_strongest": 19, "kinetic_energy_and_motion": "O 73%, V 27%"}, {"frequency_cm-1": 191, "symmetry": "A″", "area_percent_of_strongest": 3, "kinetic_energy_and_motion": "O 72%, V 28%"}, {"frequency_cm-1": 194, "symmetry": "A′", "area_percent_of_strongest": 10, "kinetic_energy_and_motion": "O 66%, V 34%"}, {"frequency_cm-1": 228, "symmetry": "A′", "area_percent_of_strongest": 20, "kinetic_energy_and_motion": "O 78%, V 22%"}, {"frequency_cm-1": 231, "symmetry": "A″", "area_percent_of_strongest": 17, "kinetic_energy_and_motion": "O 51%, V 49%"}, {"frequency_cm-1": 257, "symmetry": "A′", "area_percent_of_strongest": 52, "kinetic_energy_and_motion": "O 79%, V 21%"}, {"frequency_cm-1": 259, "symmetry": "A″", "area_percent_of_strongest": 18, "kinetic_energy_and_motion": "O 72%, V 28%"}, {"frequency_cm-1": 271, "symmetry": "A′", "area_percent_of_strongest": 16, "kinetic_energy_and_motion": "O 59%, V 41%"}, {"frequency_cm-1": 273, "symmetry": "A″", "area_percent_of_strongest": 13, "kinetic_energy_and_motion": "O 82%, V 18%"}, {"frequency_cm-1": 300, "symmetry": "A′", "area_percent_of_strongest": 38, "kinetic_energy_and_motion": "O 65%, V 35%"}, {"frequency_cm-1": 329, "symmetry": "A′", "area_percent_of_strongest": 24, "kinetic_energy_and_motion": "O 68%, V 32%"}, {"frequency_cm-1": 334, "symmetry": "A″", "area_percent_of_strongest": 27, "kinetic_energy_and_motion": "O 79%, V 21%"}, {"frequency_cm-1": 338, "symmetry": "A″", "area_percent_of_strongest": 20, "kinetic_energy_and_motion": "O 76%, V 24%"}, {"frequency_cm-1": 353, "symmetry": "A′", "area_percent_of_strongest": 3, "kinetic_energy_and_motion": "O 86%"}, {"frequency_cm-1": 370, "symmetry": "A″", "area_percent_of_strongest": 20, "kinetic_energy_and_motion": "O 81%, V 19%"}, {"frequency_cm-1": 377, "symmetry": "A′", "area_percent_of_strongest": 95, "kinetic_energy_and_motion": "O 92%"}, {"frequency_cm-1": 406, "symmetry": "A′", "area_percent_of_strongest": 41, "kinetic_energy_and_motion": "O 69%, V 31%; stretches V–O"}, {"frequency_cm-1": 408, "symmetry": "A″", "area_percent_of_strongest": 25, "kinetic_energy_and_motion": "O 67%, V 33%"}, {"frequency_cm-1": 416, "symmetry": "A′", "area_percent_of_strongest": 100, "kinetic_energy_and_motion": "O 89%; stretches V–O"}, {"frequency_cm-1": 423, "symmetry": "A″", "area_percent_of_strongest": 11, "kinetic_energy_and_motion": "O 95%"}, {"frequency_cm-1": 451, "symmetry": "A′", "area_percent_of_strongest": 63, "kinetic_energy_and_motion": "O 86%"}, {"frequency_cm-1": 477, "symmetry": "A″", "area_percent_of_strongest": 18, "kinetic_energy_and_motion": "O 67%, V 33%; stretches V–O"}, {"frequency_cm-1": 496, "symmetry": "A″", "area_percent_of_strongest": 6, "kinetic_energy_and_motion": "O 62%, V 38%"}, {"frequency_cm-1": 676, "symmetry": "A″", "area_percent_of_strongest": 60, "kinetic_energy_and_motion": "O 60%, V 40%; stretches V–O"}, {"frequency_cm-1": 688, "symmetry": "A′", "area_percent_of_strongest": 88, "kinetic_energy_and_motion": "O 59%, V 41%; stretches V–O"}, {"frequency_cm-1": 729, "symmetry": "A′", "area_percent_of_strongest": 24, "kinetic_energy_and_motion": "O 56%, V 44%; stretches V–O"}, {"frequency_cm-1": 730, "symmetry": "A″", "area_percent_of_strongest": 31, "kinetic_energy_and_motion": "O 56%, V 44%; stretches V–O"}, {"frequency_cm-1": 753, "symmetry": "A′", "area_percent_of_strongest": 32, "kinetic_energy_and_motion": "O 64%, V 36%; stretches V–O"}, {"frequency_cm-1": 913, "symmetry": "A″", "area_percent_of_strongest": 8, "kinetic_energy_and_motion": "O 84%, V 16%; stretches V–O"}, {"frequency_cm-1": 951, "symmetry": "A″", "area_percent_of_strongest": 19, "kinetic_energy_and_motion": "O 86%; stretches V–O"}, {"frequency_cm-1": 961, "symmetry": "A′", "area_percent_of_strongest": 28, "kinetic_energy_and_motion": "O 97%; stretches V–O"}, {"frequency_cm-1": 1019, "symmetry": "A′", "area_percent_of_strongest": 70, "kinetic_energy_and_motion": "O 79%, V 21%; stretches V–O"}, {"frequency_cm-1": 1080, "symmetry": "A″", "area_percent_of_strongest": 4, "kinetic_energy_and_motion": "O 76%, V 24%; stretches V–O"}], "optical_modes_by_where_symmetry_allows_them": {"Raman and infrared": "19A′ + 20A″"}, "mean_electronic_permittivity": 5.2}, "measured": ["Measured on V2O5 (Pmmn): electronic permittivity 4."], "structure": {"cell": {"a": 7.603, "b": 7.31, "c": 7.568, "beta": 116.41}, "sites": [["V", "4a", 0, 0.1266, 0], ["V", "4a", 0.2024, 0.2708, 0.7061], ["O", "4a", 0.1191, 0.2632, 0.9038], ["O", "4a", 0.1623, -0.0197, 0.1732], ["O", "4a", 0.3306, 0.5039, 0.3222], ["O", "4a", 0.3906, 0.245, 0.6119], ["O", "4a", 0.5167, 0.1575, 0.0203]], "relaxed_in": "r²SCAN", "starting_structure": "a calculated one from the Open Quantum Materials Database"}, "ground_state": {"method": "r²SCAN", "program": "dft", "energy_above_hull_meV_per_atom": 15, "magnetic_order": "none"}, "notes_on_the_results": {"notes": ["The line at 377 cm⁻¹ is 95% as strong as the strongest, so a small error could make them change places.", "In the vibration at 416 cm⁻¹, with the largest move of an atom taken as 0.1 Å, the first-order changes of length include −0.08 to +0.09 Å for V–O (1.57 to 1.87 Å long, and changing most at 1.86).", "For the three strongest lines, the sites with at least 15% of the kinetic energy are: O4 (45%) and O2 (23%) in the A′ line at 416 cm⁻¹; O3 (37%) and O2 (26%) in the A′ line at 377 cm⁻¹; V1 (39%), O2 (33%) and O4 (16%) in the A′ line at 688 cm⁻¹. An element's sites are numbered in the structure's order.", "With a least direct gap of only 2.10 eV in r²SCAN, the Raman strengths are rough, and in our test a gap of 1.2 eV gave ZnO the wrong strongest line. They grow fast as a gap narrows, so any error in the gap shows in them, and a laser of 2.33 eV that is near the real gap, or above it, gives other strengths, by resonance.", "The remaining notes are on the crystal's structure and ground state.", "The crystal lies 15 meV per atom above another structure of this formula, one from our own calculations in space group P4/n."]}, "run_times": {"this_property": ["r²SCAN DFPT Γ-point phonons, permittivity and Born charges with their ground state (14 atoms, 100 k-points, further k-points of its own for the field's response): 50 s on 16 vCPUs (AMD EPYC).", "r²SCAN DFPT Raman tensors and χ⁽²⁾ with their ground state (14 atoms, 75 k-points, further k-points of its own for the field's response): 49 s on 16 vCPUs (AMD EPYC).", "Together these used 26 vCPU-minutes."]}}